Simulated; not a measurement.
{"formula": "GaAlSb2", "space_group": "I-42d", "property": "vacancy", "of": {"defect": "Ga vacancy", "charge": 0}, "method": {"name": "r²SCAN+rVV10 supercell, relaxed in a fixed cell", "program": "dft", "known_error": "In 25 pure metals the vacancy's energy was 0.3 eV from the measured one on average and up to 1.1 eV off, and five vacancies other than O's in compounds with a gap were 0.2 to 1.1 eV too low; no alloy or metallic compound was checked, and of magnetic compounds only two oxides, whose O vacancies were 0.3 and 0.9 eV too high."}, "notes": ["It is in a supercell of 64 atoms that repeats every 12.3 Å.", "In the compound the chemical potential of Ga is at most its element's, and wherever it is lower, the vacancy costs less by as much.", "The search can miss a lower form, in which a neighbouring anion moves into the empty site. Our studies of charges, which also began from that form, put 8 of 47 such vacancies 0.3 to 1.2 eV lower when neutral.", "Only the neutral defect was calculated, though in a crystal with a gap a charged one may cost less.", "The values leave out spin–orbit coupling.", "The remaining notes are on the crystal's structure and ground state.", "Without spin–orbit coupling, a narrow gap in r²SCAN+rVV10 of a compound of Sb, Te, Hg or Tl can be too wide as well as too narrow.", "With spin–orbit coupling a gap in r²SCAN+rVV10 is usually too narrow, so it needn't be nearer the real one than the gap without."], "caution": "Some of these results are doubtful; see the notes after them.", "values": {"formation_energy_with_its_atom_put_in_its_element_eV": 2.7, "the_same_with_no_atom_moved_eV": 3.17, "element_as": "α-Ga (space group Cmce)", "change_of_net_moment_muB": null}, "structure": {"cell": {"a": 6.141, "c": 12.228}, "sites": [["Ga", "4a", 0, 0, 0], ["Al", "4b", 0, 0, 0.5], ["Sb", "8d", 0.2476, 0.25, 0.125]], "relaxed_in": "r²SCAN+rVV10", "starting_structure": "a calculated one from the Alexandria database"}, "ground_state": {"method": "r²SCAN+rVV10", "program": "dft", "energy_above_hull_meV_per_atom": 3, "magnetic_order": "none"}, "notes_on_the_results": {"notes": ["The energy with no atom moved is rough, since it adds the gain by relaxing as found on the relaxation's coarser k-points.", "Relaxing moves the nearest atoms: 4 Sb by 0.30 Å inwards.", "It has no moment in this cell, where both spins share an odd number of electrons equally, though a lone vacancy would have at least one unpaired. The crystal's gap in r²SCAN+rVV10 is 1.10 eV, and the vacancy leaves 3.0 empty states about 0.1 eV above the valence band.", "The final run's finer k-points raised the vacancy's energy by 0.10 eV, which is included. A learned potential (PET-OMat) gave DFT its first guess, and found no other low minimum by pushing the atoms around this vacancy. From the undistorted crystal, DFT reached the same energy. Two further starting structures for DFT had a new bond between two of the vacancy's anions. Those gave no clearly lower form."]}, "run_times": {"this_property": ["The learned potential PET-OMat, relaxations of a supercell with a vacancy (63 atoms, 1 defect position): 33 s on 16 vCPUs (AMD EPYC).", "r²SCAN+rVV10 relaxation in a fixed cell, 5 runs (9 k-points): from 38 s (63 atoms, 4 steps) to 1.8 min (63 atoms, 8 steps) on 16 vCPUs (AMD EPYC), summing to 5.4 min.", "r²SCAN+rVV10 single point, 10 runs (63 atoms): from 34 s (9 k-points) to 1.8 min (9 k-points, spin-polarised) on 16 vCPUs (AMD EPYC), summing to 12 min.", "r²SCAN+rVV10 single point, 2 runs (8 atoms): 9 s (72 k-points) and 11 s (128 k-points) on 4 vCPUs (AMD EPYC).", "Together these used 4.9 vCPU-hours.", "Its runs, timed or not, include those on the perfect crystal, but not any shared ones behind its element's energy."]}}